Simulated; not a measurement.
{"formula": "RbRhF5", "space_group": "Imma", "property": "effective masses", "method": {"name": "r²SCAN without spin–orbit coupling or phonons, as the bare bands' conductivity masses, averaged over each edge's carriers at 300 K", "program": "The DFT code and BoltzTraP2 26.3.1"}, "notes": ["A carrier's mass is the harmonic mean over directions.", "The distance to the next band is the least at one k-point, among the states within 0.1 eV of the edge.", "The moments are held in their order, which a real crystal may have lost at 300 K. Another order, even of nearly the same energy, can halve or double a heavy mass.", "Values are capped at 50 mₑ. A heavier mass is only rough, and the interpolation's noise can make it far too light.", "Coordinates of k are in the reciprocal axes of the conventional cell.", "The remaining notes are on the crystal's structure and ground state.", "r²SCAN can choose the wrong magnetic order, or give one to a crystal that really has none."], "caution": "Some of these results are doubtful; see the notes after them.", "structure": {"cell": {"a": 7.537, "b": 8.073, "c": 7.933}, "sites": [["Rb", "4e", 0, 0.25, 0.7157], ["Rh", "4c", 0.25, 0.25, 0.25], ["F", "4e", 0, 0.25, 0.3312], ["F", "8g", 0.25, 0.0158, 0.25], ["F", "8i", 0.1952, 0.25, 0.0179]], "relaxed_in": "r²SCAN", "starting_structure": "a calculated one from the Alexandria database"}, "values": {"electron_mass_mₑ": "over 50", "electron_masses_by_direction_mₑ": {"along c": "over 50", "along b": "over 50", "along a": "over 50"}, "electron_density_of_states_mass_mₑ": 36, "effective_density_of_conduction_states_at_300_K_per_cm3": 5.4e+21, "conduction_bottom_at": "zone-boundary point k = (0, 0.5, 0.5)", "distance_to_the_next_conduction_band_of_its_spin_eV": 0.54, "hole_mass_mₑ": 6.6, "hole_masses_by_direction_mₑ": {"along a": 2.8, "along b": 11, "along c": "over 50"}, "hole_density_of_states_mass_mₑ": 11, "effective_density_of_valence_states_at_300_K_per_cm3": 9.4e+20, "valence_top_at": "zone-boundary point k = (0, 1, 0)", "distance_to_the_next_valence_band_of_its_spin_eV": 0.06}, "ground_state": {"method": "r²SCAN", "program": "dft", "energy_above_hull_meV_per_atom": 22, "magnetic_order": "antiferromagnetic"}, "notes_on_the_results": {"notes": ["Electrons, whose edge lies at the zone-boundary point k = (0, 0.5, 0.5): 200 mₑ along c, 210 along b and 2100 along a, with a harmonic mean of 290. Their density-of-states mass, with all bands and valleys, is 36.0 mₑ. At the edge's own wavevector, the next band of its spin lies 0.57 eV higher. Among the states within 0.1 eV of the edge, that vertical distance falls to about 0.54 eV.", "Holes, whose edge lies at the zone-boundary point k = (0, 1, 0): 2.76 mₑ along a, 11.1 along b and 1700 along c, with a harmonic mean of 6.62. Their density-of-states mass, with all bands and valleys, is 11.2 mₑ. At the edge's own wavevector, the next band of its spin lies 0.23 eV lower. Among the states within 0.1 eV of the edge, that vertical distance falls to about 0.06 eV.", "The gap of these bands, 0.88 eV, is well under HSE06's, 2.69, so their edges may be other states than the real ones, or have other shapes.", "The remaining notes are on the crystal's structure and ground state.", "The crystal lies 22 meV per atom above another structure of this formula, one built by analogy in space group P2_12_12_1.", "Without a U, the gap in r²SCAN of a compound with moments on an open d shell can be several times too narrow.", "The ground state leaves out spin–orbit coupling, which is strong on Rh, and can change or remove the moments, and with them the order and any gap."], "on_the_method": {"known_error": "We have no test on magnets or on bands as narrow as its electrons' and holes', whose masses depend strongly on the functional, and whose real carriers often hop as small polarons."}}, "run_times": {"this_property": ["r²SCAN single point with band energies, 5 runs (14 atoms, 192 k-points, spin-polarised): from 15 s (bands at 1 k-point) to 60 s (bands at 320 k-points) on 16 vCPUs (Intel Xeon), summing to 3.2 min.", "BoltzTraP2, band interpolation and Boltzmann transport (14 atoms, 10 bands, 325 irreducible k-points): 6 s on 4 vCPUs (Intel Xeon).", "Together these used 52 vCPU-minutes."]}}